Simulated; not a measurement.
{"series": "A molecule breaks one of a surface atom's bonds (the etchant: HF; the surface: diamond(100)-(2×1), with one H on each dimer atom; the site: 1; the bond: to H; the atom's end groups: H; the atom's bonds to the solid: 3)", "what_changes": "the proton's relay", "about": "These values are gathered from the members' own records, and the series may have further members that aren't given here. A pair of members is compared in the methods that have both. The methods disagree on it if two put it in opposite orders, each by more than any stated margin, and it's otherwise too close to tell if one is within that margin. Signs are counted likewise. A percentage is null where the mean size is within the margin. Agreement between methods doesn't show that they're right.", "quantities": [{"quantity": "the barrier from the lowest earlier minimum on the surface to the saddle, in eV", "methods_and_checks": ["Plane-wave PAW DFT on slabs in VASP 6.6.1, with no zero-point terms. A learned potential proposed the structures, r²SCAN+rVV10 converged them, and any other method is a single point on those. Where 17 saddles from the same search were set against experiments, mostly for small molecules on silicon and metals, r²SCAN+rVV10's energy from the gas was off by 0.38 eV on average (70% of their mean size), and too low in 16. Against seven measured activation energies of eliminations from silanes, halodisilanes and germanes in the gas, r²SCAN+rVV10 with zero-point terms was off by 0.18 eV on average (8%), and missed our mark on the changes between like reactions (0.28 eV off, or about 100% of their mean size). On those molecules ωB97M-V (7%) and CCSD(T) (5%) met our marks. The highest step of one atom's removal didn't predict the measured activation energies of eight whole etches of Si and SiO₂, and missed our mark. Three of those, all by halogens or their atoms, had a stage for which no path to a stable product was found, and the other five were off by 0.8 eV on average (about 80%). These checks, and any counts of repeated searches, are from calculations in our DFT code, another code. The quickest 26 of 28 steps that were searched afresh in both codes had the same sort of outcome, though in one a search found only a part of the path. Their r²SCAN+rVV10 barriers and other energies differed by a mean 0.018 eV (under 2%), and by at most 0.05 eV but for two reaction energies (0.13 and 0.28 eV), whose searches probably found different products. The other 2 weren't compared. RPBE has no dispersion term, so can put a state that dispersion binds, as it does a large adsorbed molecule, far too high. The methods' agreement is therefore also counted without it. A value “on a cluster” is a hybrid's on the slab, corrected to the named method on a cluster that is cut from it, and so isn't independent of that hybrid's."], "members": [{"member": "HF", "note": "Its own record lists a doubt. Its saddle is very loose, or another motion's.", "r²SCAN+rVV10": 3.19, "CCSD(T) on a cluster": 3.66, "HSE06-D3(BJ)": 3.48, "rev-vdW-DF2": 3.0, "RPBE": 3.14, "ωB97M-V on a cluster": 3.4}, {"member": "none", "r²SCAN+rVV10": 3.92, "CCSD(T) on a cluster": 4.53, "HSE06-D3(BJ)": 4.23, "rev-vdW-DF2": 3.66, "RPBE": 3.85, "ωB97M-V on a cluster": 4.25}], "agreement": {"margin": 0.03, "all methods but CCSD(T) on a cluster and RPBE and ωB97M-V on a cluster": {"on_each_member's_sign": {"agree": 2, "disagree": 0}, "on_each_pair's_order": {"agree": 1, "disagree": 0}}, "all methods": {"on_each_member's_sign": {"agree": 2, "disagree": 0}, "on_each_pair's_order": {"agree": 1, "disagree": 0}}, "HSE06-D3(BJ) against r²SCAN+rVV10": {"on_each_member's_sign": {"agree": 2, "disagree": 0}, "on_each_pair's_order": {"agree": 1, "disagree": 0}, "mean_difference": 0.3, "mean_absolute_difference_as_percent_of_the_mean_size": 8.4, "mean_absolute_difference_in_changes_between_members_as_percent_of_their_mean_size": 2.7}, "rev-vdW-DF2 against r²SCAN+rVV10": {"on_each_member's_sign": {"agree": 2, "disagree": 0}, "on_each_pair's_order": {"agree": 1, "disagree": 0}, "mean_difference": -0.225, "mean_absolute_difference_as_percent_of_the_mean_size": 6.3, "mean_absolute_difference_in_changes_between_members_as_percent_of_their_mean_size": 9.6}, "CCSD(T) on a cluster against r²SCAN+rVV10": {"on_each_member's_sign": {"agree": 2, "disagree": 0}, "on_each_pair's_order": {"agree": 1, "disagree": 0}, "mean_difference": 0.54, "mean_absolute_difference_as_percent_of_the_mean_size": 15.2, "mean_absolute_difference_in_changes_between_members_as_percent_of_their_mean_size": 19.2}, "RPBE against r²SCAN+rVV10": {"on_each_member's_sign": {"agree": 2, "disagree": 0}, "on_each_pair's_order": {"agree": 1, "disagree": 0}, "mean_difference": -0.06, "mean_absolute_difference_as_percent_of_the_mean_size": 1.7, "mean_absolute_difference_in_changes_between_members_as_percent_of_their_mean_size": 2.7}, "ωB97M-V on a cluster against r²SCAN+rVV10": {"on_each_member's_sign": {"agree": 2, "disagree": 0}, "on_each_pair's_order": {"agree": 1, "disagree": 0}, "mean_difference": 0.27, "mean_absolute_difference_as_percent_of_the_mean_size": 7.6, "mean_absolute_difference_in_changes_between_members_as_percent_of_their_mean_size": 16.4}}}, {"quantity": "the largest rise on the whole way from the reactants to the products, any desorption included, in eV", "methods_and_checks": ["Plane-wave PAW DFT on slabs in VASP 6.6.1, with no zero-point terms. A learned potential proposed the structures, r²SCAN+rVV10 converged them, and any other method is a single point on those. Where 17 saddles from the same search were set against experiments, mostly for small molecules on silicon and metals, r²SCAN+rVV10's energy from the gas was off by 0.38 eV on average (70% of their mean size), and too low in 16. Against seven measured activation energies of eliminations from silanes, halodisilanes and germanes in the gas, r²SCAN+rVV10 with zero-point terms was off by 0.18 eV on average (8%), and missed our mark on the changes between like reactions (0.28 eV off, or about 100% of their mean size). On those molecules ωB97M-V (7%) and CCSD(T) (5%) met our marks. The highest step of one atom's removal didn't predict the measured activation energies of eight whole etches of Si and SiO₂, and missed our mark. Three of those, all by halogens or their atoms, had a stage for which no path to a stable product was found, and the other five were off by 0.8 eV on average (about 80%). These checks, and any counts of repeated searches, are from calculations in our DFT code, another code. The quickest 26 of 28 steps that were searched afresh in both codes had the same sort of outcome, though in one a search found only a part of the path. Their r²SCAN+rVV10 barriers and other energies differed by a mean 0.018 eV (under 2%), and by at most 0.05 eV but for two reaction energies (0.13 and 0.28 eV), whose searches probably found different products. The other 2 weren't compared. RPBE has no dispersion term, so can put a state that dispersion binds, as it does a large adsorbed molecule, far too high. The methods' agreement is therefore also counted without it. A value “on a cluster” is a hybrid's on the slab, corrected to the named method on a cluster that is cut from it, and so isn't independent of that hybrid's."], "members": [{"member": "HF", "note": "Its own record lists a doubt. Its saddle is very loose, or another motion's.", "r²SCAN+rVV10": 3.19, "CCSD(T) on a cluster": 3.66, "HSE06-D3(BJ)": 3.48, "rev-vdW-DF2": 3.0, "RPBE": 3.14, "ωB97M-V on a cluster": 3.4}, {"member": "none", "r²SCAN+rVV10": 3.92, "CCSD(T) on a cluster": 4.53, "HSE06-D3(BJ)": 4.23, "rev-vdW-DF2": 3.66, "RPBE": 3.88, "ωB97M-V on a cluster": 4.25}], "agreement": {"margin": 0.03, "all methods but CCSD(T) on a cluster and RPBE and ωB97M-V on a cluster": {"on_each_member's_sign": {"agree": 2, "disagree": 0}, "on_each_pair's_order": {"agree": 1, "disagree": 0}}, "all methods": {"on_each_member's_sign": {"agree": 2, "disagree": 0}, "on_each_pair's_order": {"agree": 1, "disagree": 0}}, "HSE06-D3(BJ) against r²SCAN+rVV10": {"on_each_member's_sign": {"agree": 2, "disagree": 0}, "on_each_pair's_order": {"agree": 1, "disagree": 0}, "mean_difference": 0.3, "mean_absolute_difference_as_percent_of_the_mean_size": 8.4, "mean_absolute_difference_in_changes_between_members_as_percent_of_their_mean_size": 2.7}, "rev-vdW-DF2 against r²SCAN+rVV10": {"on_each_member's_sign": {"agree": 2, "disagree": 0}, "on_each_pair's_order": {"agree": 1, "disagree": 0}, "mean_difference": -0.225, "mean_absolute_difference_as_percent_of_the_mean_size": 6.3, "mean_absolute_difference_in_changes_between_members_as_percent_of_their_mean_size": 9.6}, "CCSD(T) on a cluster against r²SCAN+rVV10": {"on_each_member's_sign": {"agree": 2, "disagree": 0}, "on_each_pair's_order": {"agree": 1, "disagree": 0}, "mean_difference": 0.54, "mean_absolute_difference_as_percent_of_the_mean_size": 15.2, "mean_absolute_difference_in_changes_between_members_as_percent_of_their_mean_size": 19.2}, "RPBE against r²SCAN+rVV10": {"on_each_member's_sign": {"agree": 2, "disagree": 0}, "on_each_pair's_order": {"agree": 1, "disagree": 0}, "mean_difference": -0.045, "mean_absolute_difference_as_percent_of_the_mean_size": 1.3, "mean_absolute_difference_in_changes_between_members_as_percent_of_their_mean_size": 1.4}, "ωB97M-V on a cluster against r²SCAN+rVV10": {"on_each_member's_sign": {"agree": 2, "disagree": 0}, "on_each_pair's_order": {"agree": 1, "disagree": 0}, "mean_difference": 0.27, "mean_absolute_difference_as_percent_of_the_mean_size": 7.6, "mean_absolute_difference_in_changes_between_members_as_percent_of_their_mean_size": 16.4}}}, {"quantity": "the saddle's energy from the gas, in eV", "methods_and_checks": ["Plane-wave PAW DFT on slabs in VASP 6.6.1, with no zero-point terms. A learned potential proposed the structures, r²SCAN+rVV10 converged them, and any other method is a single point on those. Where 17 saddles from the same search were set against experiments, mostly for small molecules on silicon and metals, r²SCAN+rVV10's energy from the gas was off by 0.38 eV on average (70% of their mean size), and too low in 16. Against seven measured activation energies of eliminations from silanes, halodisilanes and germanes in the gas, r²SCAN+rVV10 with zero-point terms was off by 0.18 eV on average (8%), and missed our mark on the changes between like reactions (0.28 eV off, or about 100% of their mean size). On those molecules ωB97M-V (7%) and CCSD(T) (5%) met our marks. The highest step of one atom's removal didn't predict the measured activation energies of eight whole etches of Si and SiO₂, and missed our mark. Three of those, all by halogens or their atoms, had a stage for which no path to a stable product was found, and the other five were off by 0.8 eV on average (about 80%). These checks, and any counts of repeated searches, are from calculations in our DFT code, another code. The quickest 26 of 28 steps that were searched afresh in both codes had the same sort of outcome, though in one a search found only a part of the path. Their r²SCAN+rVV10 barriers and other energies differed by a mean 0.018 eV (under 2%), and by at most 0.05 eV but for two reaction energies (0.13 and 0.28 eV), whose searches probably found different products. The other 2 weren't compared. RPBE has no dispersion term, so can put a state that dispersion binds, as it does a large adsorbed molecule, far too high. The methods' agreement is therefore also counted without it. A value “on a cluster” is a hybrid's on the slab, corrected to the named method on a cluster that is cut from it, and so isn't independent of that hybrid's."], "members": [{"member": "HF", "note": "Its own record lists a doubt. Its saddle is very loose, or another motion's.", "r²SCAN+rVV10": 2.63, "CCSD(T) on a cluster": 3.24, "HSE06-D3(BJ)": 3.01, "rev-vdW-DF2": 2.54, "RPBE": 3.01, "ωB97M-V on a cluster": 2.94}, {"member": "none", "r²SCAN+rVV10": 3.74, "CCSD(T) on a cluster": 4.41, "HSE06-D3(BJ)": 4.09, "rev-vdW-DF2": 3.53, "RPBE": 3.88, "ωB97M-V on a cluster": 4.11}], "agreement": {"margin": 0.03, "all methods but CCSD(T) on a cluster and RPBE and ωB97M-V on a cluster": {"on_each_member's_sign": {"agree": 2, "disagree": 0}, "on_each_pair's_order": {"agree": 1, "disagree": 0}}, "all methods": {"on_each_member's_sign": {"agree": 2, "disagree": 0}, "on_each_pair's_order": {"agree": 1, "disagree": 0}}, "HSE06-D3(BJ) against r²SCAN+rVV10": {"on_each_member's_sign": {"agree": 2, "disagree": 0}, "on_each_pair's_order": {"agree": 1, "disagree": 0}, "mean_difference": 0.365, "mean_absolute_difference_as_percent_of_the_mean_size": 11.5, "mean_absolute_difference_in_changes_between_members_as_percent_of_their_mean_size": 2.7}, "rev-vdW-DF2 against r²SCAN+rVV10": {"on_each_member's_sign": {"agree": 2, "disagree": 0}, "on_each_pair's_order": {"agree": 1, "disagree": 0}, "mean_difference": -0.15, "mean_absolute_difference_as_percent_of_the_mean_size": 4.7, "mean_absolute_difference_in_changes_between_members_as_percent_of_their_mean_size": 10.8}, "CCSD(T) on a cluster against r²SCAN+rVV10": {"on_each_member's_sign": {"agree": 2, "disagree": 0}, "on_each_pair's_order": {"agree": 1, "disagree": 0}, "mean_difference": 0.64, "mean_absolute_difference_as_percent_of_the_mean_size": 20.1, "mean_absolute_difference_in_changes_between_members_as_percent_of_their_mean_size": 5.4}, "RPBE against r²SCAN+rVV10": {"on_each_member's_sign": {"agree": 2, "disagree": 0}, "on_each_pair's_order": {"agree": 1, "disagree": 0}, "mean_difference": 0.26, "mean_absolute_difference_as_percent_of_the_mean_size": 8.2, "mean_absolute_difference_in_changes_between_members_as_percent_of_their_mean_size": 21.6}, "ωB97M-V on a cluster against r²SCAN+rVV10": {"on_each_member's_sign": {"agree": 2, "disagree": 0}, "on_each_pair's_order": {"agree": 1, "disagree": 0}, "mean_difference": 0.34, "mean_absolute_difference_as_percent_of_the_mean_size": 10.7, "mean_absolute_difference_in_changes_between_members_as_percent_of_their_mean_size": 5.4}}}, {"quantity": "the adsorption energy, in eV", "methods_and_checks": ["Plane-wave PAW DFT on slabs in VASP 6.6.1, with no zero-point terms. A learned potential proposed the structures, r²SCAN+rVV10 converged them, and any other method is a single point on those. Where 17 saddles from the same search were set against experiments, mostly for small molecules on silicon and metals, r²SCAN+rVV10's energy from the gas was off by 0.38 eV on average (70% of their mean size), and too low in 16. Against seven measured activation energies of eliminations from silanes, halodisilanes and germanes in the gas, r²SCAN+rVV10 with zero-point terms was off by 0.18 eV on average (8%), and missed our mark on the changes between like reactions (0.28 eV off, or about 100% of their mean size). On those molecules ωB97M-V (7%) and CCSD(T) (5%) met our marks. The highest step of one atom's removal didn't predict the measured activation energies of eight whole etches of Si and SiO₂, and missed our mark. Three of those, all by halogens or their atoms, had a stage for which no path to a stable product was found, and the other five were off by 0.8 eV on average (about 80%). These checks, and any counts of repeated searches, are from calculations in our DFT code, another code. The quickest 26 of 28 steps that were searched afresh in both codes had the same sort of outcome, though in one a search found only a part of the path. Their r²SCAN+rVV10 barriers and other energies differed by a mean 0.018 eV (under 2%), and by at most 0.05 eV but for two reaction energies (0.13 and 0.28 eV), whose searches probably found different products. The other 2 weren't compared. RPBE has no dispersion term, so can put a state that dispersion binds, as it does a large adsorbed molecule, far too high. The methods' agreement is therefore also counted without it. A value “on a cluster” is a hybrid's on the slab, corrected to the named method on a cluster that is cut from it, and so isn't independent of that hybrid's."], "members": [{"member": "HF", "note": "Its own record lists a doubt.", "r²SCAN+rVV10": -0.56, "CCSD(T) on a cluster": -0.42, "HSE06-D3(BJ)": -0.47, "rev-vdW-DF2": -0.46, "RPBE": -0.13, "ωB97M-V on a cluster": -0.45}, {"member": "none", "r²SCAN+rVV10": -0.18, "CCSD(T) on a cluster": -0.13, "HSE06-D3(BJ)": -0.14, "rev-vdW-DF2": -0.12, "RPBE": 0.03, "ωB97M-V on a cluster": -0.13}], "agreement": {"margin": 0.03, "all methods but CCSD(T) on a cluster and RPBE and ωB97M-V on a cluster": {"on_each_member's_sign": {"agree": 2, "disagree": 0}, "on_each_pair's_order": {"agree": 1, "disagree": 0}}, "all methods": {"on_each_member's_sign": {"agree": 1, "disagree": 0, "too_close_to_tell": 1}, "on_each_pair's_order": {"agree": 1, "disagree": 0}}, "HSE06-D3(BJ) against r²SCAN+rVV10": {"on_each_member's_sign": {"agree": 2, "disagree": 0}, "on_each_pair's_order": {"agree": 1, "disagree": 0}, "mean_difference": 0.065, "mean_absolute_difference_as_percent_of_the_mean_size": 17.6, "mean_absolute_difference_in_changes_between_members_as_percent_of_their_mean_size": 13.2}, "rev-vdW-DF2 against r²SCAN+rVV10": {"on_each_member's_sign": {"agree": 2, "disagree": 0}, "on_each_pair's_order": {"agree": 1, "disagree": 0}, "mean_difference": 0.08, "mean_absolute_difference_as_percent_of_the_mean_size": 21.6, "mean_absolute_difference_in_changes_between_members_as_percent_of_their_mean_size": 10.5}, "CCSD(T) on a cluster against r²SCAN+rVV10": {"on_each_member's_sign": {"agree": 2, "disagree": 0}, "on_each_pair's_order": {"agree": 1, "disagree": 0}, "mean_difference": 0.095, "mean_absolute_difference_as_percent_of_the_mean_size": 25.7, "mean_absolute_difference_in_changes_between_members_as_percent_of_their_mean_size": 23.7}, "RPBE against r²SCAN+rVV10": {"on_each_member's_sign": {"agree": 1, "disagree": 0, "too_close_to_tell": 1}, "on_each_pair's_order": {"agree": 1, "disagree": 0}, "mean_difference": 0.32, "mean_absolute_difference_as_percent_of_the_mean_size": 86.5, "mean_absolute_difference_in_changes_between_members_as_percent_of_their_mean_size": 57.9}, "ωB97M-V on a cluster against r²SCAN+rVV10": {"on_each_member's_sign": {"agree": 2, "disagree": 0}, "on_each_pair's_order": {"agree": 1, "disagree": 0}, "mean_difference": 0.08, "mean_absolute_difference_as_percent_of_the_mean_size": 21.6, "mean_absolute_difference_in_changes_between_members_as_percent_of_their_mean_size": 15.8}}}, {"quantity": "the reaction energy, in eV", "methods_and_checks": ["Plane-wave PAW DFT on slabs in VASP 6.6.1, with no zero-point terms. A learned potential proposed the structures, r²SCAN+rVV10 converged them, and any other method is a single point on those. Where 17 saddles from the same search were set against experiments, mostly for small molecules on silicon and metals, r²SCAN+rVV10's energy from the gas was off by 0.38 eV on average (70% of their mean size), and too low in 16. Against seven measured activation energies of eliminations from silanes, halodisilanes and germanes in the gas, r²SCAN+rVV10 with zero-point terms was off by 0.18 eV on average (8%), and missed our mark on the changes between like reactions (0.28 eV off, or about 100% of their mean size). On those molecules ωB97M-V (7%) and CCSD(T) (5%) met our marks. The highest step of one atom's removal didn't predict the measured activation energies of eight whole etches of Si and SiO₂, and missed our mark. Three of those, all by halogens or their atoms, had a stage for which no path to a stable product was found, and the other five were off by 0.8 eV on average (about 80%). These checks, and any counts of repeated searches, are from calculations in our DFT code, another code. The quickest 26 of 28 steps that were searched afresh in both codes had the same sort of outcome, though in one a search found only a part of the path. Their r²SCAN+rVV10 barriers and other energies differed by a mean 0.018 eV (under 2%), and by at most 0.05 eV but for two reaction energies (0.13 and 0.28 eV), whose searches probably found different products. The other 2 weren't compared. RPBE has no dispersion term, so can put a state that dispersion binds, as it does a large adsorbed molecule, far too high. The methods' agreement is therefore also counted without it. A value “on a cluster” is a hybrid's on the slab, corrected to the named method on a cluster that is cut from it, and so isn't independent of that hybrid's. A relay comes back unchanged, so it can't change this energy. Any differences here only show which forms of the surface and the product each case's search found."], "members": [{"member": "HF", "note": "Its own record lists a doubt.", "r²SCAN+rVV10": 0.64, "CCSD(T) on a cluster": 0.82, "HSE06-D3(BJ)": 0.81, "rev-vdW-DF2": 0.62, "RPBE": 0.82, "ωB97M-V on a cluster": 0.74}, {"member": "none", "r²SCAN+rVV10": 0.64, "CCSD(T) on a cluster": 0.83, "HSE06-D3(BJ)": 0.81, "rev-vdW-DF2": 0.62, "RPBE": 0.82, "ωB97M-V on a cluster": 0.75}], "agreement": {"margin": 0.03, "all methods but CCSD(T) on a cluster and RPBE and ωB97M-V on a cluster": {"on_each_member's_sign": {"agree": 2, "disagree": 0}, "on_each_pair's_order": {"agree": 0, "disagree": 0, "too_close_to_tell": 1}}, "all methods": {"on_each_member's_sign": {"agree": 2, "disagree": 0}, "on_each_pair's_order": {"agree": 0, "disagree": 0, "too_close_to_tell": 1}}, "HSE06-D3(BJ) against r²SCAN+rVV10": {"on_each_member's_sign": {"agree": 2, "disagree": 0}, "on_each_pair's_order": {"agree": 0, "disagree": 0, "too_close_to_tell": 1}, "mean_difference": 0.17, "mean_absolute_difference_as_percent_of_the_mean_size": 26.6, "mean_absolute_difference_in_changes_between_members_as_percent_of_their_mean_size": null}, "rev-vdW-DF2 against r²SCAN+rVV10": {"on_each_member's_sign": {"agree": 2, "disagree": 0}, "on_each_pair's_order": {"agree": 0, "disagree": 0, "too_close_to_tell": 1}, "mean_difference": -0.02, "mean_absolute_difference_as_percent_of_the_mean_size": 3.1, "mean_absolute_difference_in_changes_between_members_as_percent_of_their_mean_size": null}, "CCSD(T) on a cluster against r²SCAN+rVV10": {"on_each_member's_sign": {"agree": 2, "disagree": 0}, "on_each_pair's_order": {"agree": 0, "disagree": 0, "too_close_to_tell": 1}, "mean_difference": 0.185, "mean_absolute_difference_as_percent_of_the_mean_size": 28.9, "mean_absolute_difference_in_changes_between_members_as_percent_of_their_mean_size": null}, "RPBE against r²SCAN+rVV10": {"on_each_member's_sign": {"agree": 2, "disagree": 0}, "on_each_pair's_order": {"agree": 0, "disagree": 0, "too_close_to_tell": 1}, "mean_difference": 0.18, "mean_absolute_difference_as_percent_of_the_mean_size": 28.1, "mean_absolute_difference_in_changes_between_members_as_percent_of_their_mean_size": null}, "ωB97M-V on a cluster against r²SCAN+rVV10": {"on_each_member's_sign": {"agree": 2, "disagree": 0}, "on_each_pair's_order": {"agree": 0, "disagree": 0, "too_close_to_tell": 1}, "mean_difference": 0.105, "mean_absolute_difference_as_percent_of_the_mean_size": 16.4, "mean_absolute_difference_in_changes_between_members_as_percent_of_their_mean_size": null}}}]}